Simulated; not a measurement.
{"formula": "ZrIrAs", "space_group": "F-43m", "property": "phonon spectrum", "method": {"name": "harmonic phonons by finite displacements in r²SCAN", "program": "The DFT code for the forces and phonopy 4.13 for the interpolation, with our own scripts for the force constants and sums", "known_error": "In our tests of r²SCAN on insulators without moments, the highest optical frequency at Γ, without any longitudinal shift, was typically 1.3% from the measured one (91 crystals) and the entropy at 298 K 1.2% (62), with nine in ten within about 6 and 4%, but one soft polar mode was 30% too low."}, "notes": ["The force constants are from frozen waves at 8 distinct wavevectors, on a superlattice that is at least 17 Å across.", "The LO–TO splitting is from Born charges and ε∞ found by perturbation theory with r²SCAN.", "The optical frequencies at Γ are without the shift of the longitudinal modes.", "The sums over the modes are given whether or not the crystal survives to each temperature, and leave out anharmonicity and thermal expansion.", "An instability between the calculated wavevectors could be missed, as could a weak one to a uniform strain.", "The Debye temperature is that of a Debye spectrum with the same mean frequency, and can lie far from the usual one, which rests on the sound waves.", "The dispersion's lines are in the reciprocal axes of the conventional cell, and run from Γ up to the wave that doubles the primitive cell. A point with * is interpolated, which is least sure for the lowest branches, and can make a real mode imaginary. At ζ = 0 the longitudinal modes have their shift for that direction.", "The values leave out spin–orbit coupling.", "The remaining notes are on the crystal's structure and ground state.", "With spin–orbit coupling a gap in r²SCAN is usually too narrow, so it needn't be nearer the real one than the gap without."], "structure": {"cell": {"a": 6.123}, "sites": [["Zr", "4a", 0, 0, 0], ["Ir", "4c", 0.25, 0.25, 0.25], ["As", "4b", 0.5, 0.5, 0.5]], "relaxed_in": "r²SCAN", "starting_structure": "a calculated one from the Materials Project"}, "values": {"has_imaginary_modes": false, "highest_frequency_cm-1": 258, "optical_frequencies_at_gamma_cm-1": [169, 169, 169, 220, 220, 220], "highest_longitudinal_frequency_at_gamma_cm-1": 238, "frequencies_at_zone_boundary_cm-1": {"L": [87, 87, 149, 177, 177, 193, 212, 212, 243], "X": [106, 106, 143, 158, 158, 159, 235, 235, 253]}, "dispersion_cm-1": {"(ζ, 0, 0)": {"ζ = 0": [0, 0, 0, 169, 169, 181, 220, 220, 238], "ζ = 1/4*": [35, 35, 64, 169, 169, 180, 223, 223, 238], "ζ = 1/2": [69, 69, 116, 168, 168, 170, 228, 228, 242], "ζ = 3/4*": [95, 95, 145, 156, 162, 162, 233, 233, 249], "ζ = 1": [106, 106, 143, 158, 158, 159, 235, 235, 253]}, "(ζ, ζ, 0)": {"ζ = 0": [0, 0, 0, 169, 169, 181, 220, 220, 238], "ζ = 1/4*": [44, 51, 90, 169, 173, 183, 215, 225, 242], "ζ = 1/2": [81, 97, 135, 160, 177, 185, 210, 229, 249], "ζ = 3/4*": [100, 114, 143, 149, 167, 173, 224, 231, 256], "ζ = 1": [106, 106, 143, 158, 158, 159, 235, 235, 253]}, "(ζ, ζ, ζ)": {"ζ = 0": [0, 0, 0, 169, 169, 181, 220, 220, 238], "ζ = 1/8*": [28, 28, 59, 170, 170, 182, 219, 219, 241], "ζ = 1/4": [56, 56, 107, 173, 173, 186, 217, 217, 245], "ζ = 3/8*": [78, 78, 138, 176, 176, 190, 214, 214, 245], "ζ = 1/2": [87, 87, 149, 177, 177, 193, 212, 212, 243]}}, "density_of_states": {"bin_width_cm-1": 20, "percent_of_modes": [0, 1, 2, 4, 11, 7, 3, 12, 20, 7, 8, 14, 11]}, "mean_frequency_cm-1": 168, "mean_frequency_by_element_cm-1": {"Zr": 203, "Ir": 124, "As": 177}, "debye_temperature_of_the_mean_frequency_K": 323, "widest_gap_cm-1": 17, "branch_groups": [{"branches": 6, "range_cm-1": [0, 193], "kinetic_energy_percent": {"Ir": 45, "As": 41, "Zr": 14}}, {"branches": 3, "range_cm-1": [210, 258], "kinetic_energy_percent": {"Zr": 72, "As": 19}}], "zero_point_energy_meV_per_atom": 31.3, "vibrational_free_energy_meV_per_atom": {"50 K": 31, "100 K": 28, "200 K": 10, "298 K": -19, "600 K": -151, "1000 K": -384}, "vibrational_entropy_J_per_K_mol_atoms": {"50 K": 2.7, "100 K": 10.2, "200 K": 23.5, "298 K": 32.6, "600 K": 49.5, "1000 K": 62.1}, "isochoric_heat_capacity_J_per_K_mol_atoms": {"50 K": 6.3, "100 K": 15.6, "200 K": 21.9, "298 K": 23.5, "600 K": 24.6, "1000 K": 24.8}, "isochoric_specific_heat_at_298_K_J_per_g_K": 0.197, "mean_on_site_force_constant_N_per_m": {"Zr": 236, "Ir": 200, "As": 145}, "rms_displacement_along_one_axis_at_298_K_Å": {"Zr": 0.061, "Ir": 0.064, "As": 0.067}, "rms_displacement_along_one_axis_at_0_K_Å": {"Zr": 0.032, "Ir": 0.029, "As": 0.037}}, "ground_state": {"method": "r²SCAN", "program": "dft", "energy_above_hull_meV_per_atom": 0, "magnetic_order": "none"}, "notes_on_the_results": {"notes": ["The zone's boundary is listed only where a wave doubles the cell. The softest mode there has 79% of its kinetic energy on Ir and 17% on Zr, and moves the atoms mostly across the wavevector. Ir moves furthest.", "The remaining notes are on the crystal's structure and ground state.", "At its size, the gap in r²SCAN is typically 20 to 40% too narrow, by our tests, and can be under half the real one."]}, "run_times": {"this_property": ["r²SCAN single point, 3 runs (3 atoms, 1,024 k-points): 8 to 24 s each on 4 vCPUs (AMD EPYC), summing to 55 s.", "r²SCAN single point, 21 runs: from 12 s (6 atoms, 512 k-points) to 28 s (12 atoms, 256 k-points) on 16 vCPUs (AMD EPYC), summing to 7.8 min.", "r²SCAN DFPT permittivity and Born charges with their ground state (3 atoms, 9×9×9 k-mesh, further k-points of its own for the field's response): 28 s on 4 vCPUs (AMD EPYC).", "phonopy, phonon spectrum and thermal properties from given force constants (3 atoms): 2 s on 4 vCPUs (AMD EPYC).", "phonopy, phonon density of states from given force constants (3 atoms): 2 s on 4 vCPUs (AMD EPYC).", "phonopy, phonon dispersion from given force constants (3 atoms): 2 s on 4 vCPUs (AMD EPYC).", "Together these used 2.2 vCPU-hours."]}}